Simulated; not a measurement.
{"material": "amorphous SiO₂/largely crystalline HfO₂ with an oxide layer of 50% Dy and 50% Sn", "family": "dipole layers between amorphous silica and largely crystalline hafnia", "design": {"dopant": "Sn", "codopant": "Dy", "share": 50}, "added_cations_1e14_per_cm2": {"Dy": 3.63, "Sn": 3.63}, "method": "Learned potentials made this structure. NEP89 quenched the two films, and PET-MAD relaxed them, and then, with every mass set to 25 u, melted the middle of the stack at 5000 K, held it at 3200 K for 4.5 ps, cooled it to 1400 K in 9 ps and then to 100 K, and relaxed it. r²SCAN in our DFT code at 500 eV (PAW, Γ point, dipole correction) then relaxed it for up to 12 steps, towards 0.12 eV/Å. Atoms tagged 0 stayed where the potentials put them, and those tagged 2 moved as one body. The undoped stacks' and crystalline oxides' values were calculated beforehand in our DFT code, with the same PAW files. A threshold shift is the vacuum step of a blank, which is the same stack with a layer of HfO₂, less this stack's. The learned potential is poor for open 4f shells, so it melted Y in place of Dy, and only the DFT relaxation tells the two apart. There Dy is trivalent, with its 4f electrons held in the core, so their levels are left out of the gap.", "check_against_measurements": "This method missed its check: for six elements, differences between mean shifts were 0.32 V off, where 0.25 was allowed and predicting no change gives 0.44. That supports a large change's direction, and not its size. The other quantities are unchecked. Measured with Dy alone, in other stacks: about −0.25 V from a 1 nm cap, of which an unknown share reached the interface (Van Elshocht et al., Journal of Vacuum Science and Technology B 27, 209, 2009). No measured shift was compared for Sn.", "limits": "There is no silicon channel, gate metal or fixed charge, and the layer was put at the interface by hand. The potentials have no explicit long-range electrostatics. PET-MAD's energies favour large dipoles more than r²SCAN's do, so it probably exaggerates differences between layers. The slab's free faces can set its gap. The melt's height is fixed by an assumed volume for each oxide, which the added thickness mostly repeats.", "note": "This is one small glass. Its step scatters from glass to glass by 0.6 to 1.2 V, depending on the layer, so only the mean of many is a prediction. A state's shares are as our DFT code divides it among the atoms, and another division would give other shares.", "caution": "Some of these results are doubtful; see the notes after them.", "zero_of_the_shifts": "The blank only adds HfO₂ to HfO₂, which should shift nothing, yet its vacuum step lies 0.26 ± 0.05 V from that of the stack with no layer, for an unknown cause. So the zero of these shifts is unsure by about that much, and those from the blank were mostly more negative than the measured ones. This layer's mean shift is negative from the blank and positive from the stack with no layer, so the calculation doesn't show which way it moves a threshold.", "threshold_shift_of_all_cells_V": {"mean": -0.231, "standard_error": 0.069, "cells": 121, "mean_from_the_stack_with_no_layer": 0.03}, "r2SCAN": {"vacuum_step_hafnia_less_silica_eV": -1.909, "slab_gap_eV": 3.401, "highest_filled_state_shares": {"Si": 0.01, "O": 0.96, "Hf": 0.02, "Sn": 0.0, "Dy": 0.01}, "lowest_empty_state_shares": {"Si": 0.02, "O": 0.56, "Hf": 0.11, "Sn": 0.26, "Dy": 0.04}, "threshold_shift_V": 0.436, "largest_force_left_eV_per_angstrom": 0.313, "dopants": {"Dy": {"effective_coordination_number": 5.47, "oxygen_bond_angstrom": 2.292, "share_of_its_oxygens_on_Si": 0.41, "share_of_its_oxygens_on_Hf": 0.73}, "Sn": {"effective_coordination_number": 5.34, "oxygen_bond_angstrom": 2.039, "share_of_its_oxygens_on_Si": 0.27, "share_of_its_oxygens_on_Hf": 0.77}}, "Si_O_Si_bridges": 41, "oxygens_on_one_Si": 14, "O_O_bonds": 0}, "structure_from_the_learned_potentials": {"cell_angstrom": [10.5, 10.5, 29.0], "elements": "Si Si O O O O O Si O O Si O O O Si O O O Si O O Si Si O O O O Si O O O O Si O Si O Si O Si O O O O O Si O Si Si Si O O Si Si O O O O O O Si O O O O O Si O Si Si O Si O O O O Hf O Hf Hf Hf O O O O O O Hf Hf Hf O O O Hf Hf Hf O O O O O Hf O O O O Hf Hf O O Hf O Hf O O O Hf Hf O O O Hf Hf O O Hf O Hf Hf O Hf O Hf O O O O O O O O O O O O O O Sn O O O Sn Dy O Sn Dy Dy Dy O Sn O O O O O O O", "tags": "0001110101000000110010010001101100011110110111111000000001011011000101102221221221121121121221121121222211112222121212121211112221221111111122221111111111111111111111", "positions_angstrom": [[7.484, 8.54, 6.107], [7.099, 0.85, 6.096], [1.597, 6.34, 5.765], [2.531, 4.174, 14.115], [5.277, 4.538, 12.136], [8.251, 9.878, 11.633], [4.735, 9.194, 8.774], [5.011, 9.447, 13.266], [6.748, 2.186, 5.229], [10.465, 0.633, 11.009], [2.865, 2.581, 6.232], [6.34, 3.605, 7.34], [8.898, 7.745, 6.154], [1.711, 3.65, 5.795], [1.023, 4.974, 6.406], [5.766, 0.5, 6.995], [1.491, 9.259, 13.391], [8.135, 3.905, 11.143], [5.43, 6.338, 5.871], [4.28, 2.982, 5.592], [6.287, 1.663, 11.922], [6.027, 9.98, 8.246], [9.657, 0.68, 7.926], [0.102, 3.213, 11.254], [5.428, 6.012, 7.486], [2.886, 7.628, 7.722], [1.308, 4.886, 8.008], [1.796, 3.091, 15.023], [1.728, 6.232, 10.034], [9.919, 5.189, 6.214], [6.549, 0.203, 9.614], [9.862, 5.486, 12.566], [6.574, 5.019, 8.123], [10.076, 2.051, 8.72], [5.82, 3.424, 5.799], [1.934, 1.996, 10.024], [5.565, 0.706, 10.83], [6.584, 9.589, 13.759], [2.745, 7.13, 10.851], [6.456, 7.503, 5.441], [4.419, 1.487, 9.987], [9.847, 5.259, 9.896], [7.07, 8.876, 7.655], [0.219, 3.611, 15.28], [4.842, 4.971, 10.623], [6.176, 4.942, 9.68], [9.611, 4.49, 11.275], [8.123, 9.894, 13.266], [9.568, 9.825, 10.652], [3.097, 2.569, 7.831], [2.08, 8.963, 5.636], [1.762, 10.338, 6.466], [2.645, 7.499, 6.117], [8.332, 1.097, 7.116], [2.472, 10.2, 7.91], [7.482, 9.965, 5.295], [10.321, 6.966, 8.165], [2.696, 8.602, 10.164], [4.007, 6.961, 5.428], [0.568, 5.857, 9.06], [2.134, 6.973, 12.347], [2.395, 1.121, 5.711], [9.358, 10.001, 9.034], [3.735, 3.988, 9.977], [0.201, 0.15, 6.795], [9.241, 6.435, 7.044], [7.943, 5.784, 7.735], [0.353, 1.991, 10.224], [3.154, 8.936, 8.644], [10.285, 8.408, 11.007], [3.315, 2.522, 9.429], [5.884, 4.93, 5.143], [5.608, 4.296, 21.841], [5.611, 7.797, 21.834], [8.136, 0.803, 22.035], [0.21, 7.752, 19.669], [8.133, 7.801, 22.032], [4.352, 0.796, 23.418], [5.353, 0.839, 19.701], [9.602, 4.299, 23.43], [2.882, 7.794, 22.025], [0.451, 9.725, 15.89], [9.48, 7.965, 17.92], [0.361, 0.81, 21.836], [8.409, 2.758, 16.506], [9.508, 2.771, 19.549], [4.353, 4.295, 23.423], [2.827, 2.58, 18.349], [2.767, 5.903, 18.129], [5.642, 2.549, 23.798], [9.577, 5.93, 19.498], [0.358, 4.297, 21.847], [9.602, 7.8, 23.419], [9.582, 8.233, 15.848], [7.93, 2.41, 18.316], [3.202, 2.542, 23.852], [1.513, 0.81, 18.207], [7.851, 4.065, 14.024], [0.394, 9.551, 23.781], [1.728, 7.797, 18.286], [1.77, 9.547, 22.314], [0.36, 7.796, 21.836], [2.886, 0.8, 22.027], [3.203, 9.545, 23.839], [1.506, 9.596, 20.154], [9.492, 5.025, 14.601], [5.425, 4.292, 19.669], [6.866, 4.214, 18.261], [8.452, 6.055, 23.851], [9.605, 0.801, 23.421], [5.613, 0.807, 21.839], [1.766, 2.547, 22.326], [4.035, 4.237, 18.186], [5.641, 9.548, 23.785], [4.228, 2.52, 19.961], [7.018, 6.049, 22.323], [0.127, 0.823, 19.696], [8.133, 4.3, 22.044], [4.181, 0.992, 17.929], [3.203, 6.05, 23.849], [5.557, 7.815, 19.785], [7.02, 9.551, 22.322], [1.51, 2.537, 20.156], [3.322, 9.485, 16.473], [2.162, 10.248, 14.835], [6.724, 2.456, 20.146], [4.351, 7.794, 23.413], [1.766, 6.044, 22.326], [8.455, 9.55, 23.85], [0.29, 4.339, 19.789], [0.392, 6.052, 23.797], [7.018, 2.551, 22.328], [1.371, 1.553, 14.488], [9.053, 8.591, 13.782], [4.278, 6.352, 19.421], [8.644, 0.744, 13.932], [6.723, 6.068, 20.179], [1.534, 6.046, 20.212], [6.768, 9.626, 20.193], [3.179, 6.349, 16.326], [8.454, 2.549, 23.857], [5.642, 6.048, 23.79], [0.394, 2.546, 23.8], [2.882, 4.296, 22.041], [6.679, 0.68, 18.072], [8.7, 6.242, 15.98], [0.292, 7.766, 12.809], [4.446, 8.0, 13.628], [9.515, 9.501, 19.928], [4.218, 6.463, 10.768], [8.1, 9.56, 18.404], [7.938, 6.131, 18.085], [8.078, 9.54, 16.299], [6.864, 3.424, 12.492], [9.706, 1.275, 15.682], [5.325, 10.387, 16.307], [3.174, 6.248, 14.234], [4.945, 9.98, 11.72], [2.625, 9.627, 18.351], [2.613, 2.684, 16.352], [1.433, 4.321, 18.164], [4.287, 9.422, 19.466], [6.695, 8.0, 18.126], [0.332, 6.816, 14.608], [9.292, 0.742, 18.089], [4.263, 0.042, 14.308]]}, "structure_after_r2SCAN": {"cell_angstrom": [10.5, 10.5, 29.0], "elements": "Si Si O O O O O Si O O Si O O O Si O O O Si O O Si Si O O O O Si O O O O Si O Si O Si O Si O O O O O Si O Si Si Si O O Si Si O O O O O O Si O O O O O Si O Si Si O Si O O O O Hf O Hf Hf Hf O O O O O O Hf Hf Hf O O O Hf Hf Hf O O O O O Hf O O O O Hf Hf O O Hf O Hf O O O Hf Hf O O O Hf Hf O O Hf O Hf Hf O Hf O Hf O O O O O O O O O O O O O O Sn O O O Sn Dy O Sn Dy Dy Dy O Sn O O O O O O O", "tags": "0001110101000000110010010001101100011110110111111000000001011011000101102221221221121121121221121121222211112222121212121211112221221111111122221111111111111111111111", "positions_angstrom": [[7.484, 8.54, 6.107], [7.099, 0.85, 6.096], [1.597, 6.34, 5.765], [2.799, 4.113, 13.616], [5.243, 4.687, 12.125], [8.304, 10.096, 11.558], [4.735, 9.194, 8.774], [5.147, 9.483, 13.058], [6.748, 2.186, 5.229], [10.63, 0.56, 10.934], [2.865, 2.581, 6.232], [6.34, 3.605, 7.34], [8.898, 7.745, 6.154], [1.711, 3.65, 5.795], [1.023, 4.974, 6.406], [5.766, 0.5, 6.995], [1.508, 9.24, 13.227], [8.093, 3.908, 11.128], [5.43, 6.338, 5.871], [4.28, 2.982, 5.592], [6.227, 1.741, 11.883], [6.027, 9.98, 8.246], [9.657, 0.68, 7.926], [0.002, 3.141, 11.306], [5.428, 6.012, 7.486], [2.886, 7.628, 7.722], [1.308, 4.886, 8.008], [1.952, 3.206, 14.586], [1.692, 6.255, 10.048], [9.919, 5.189, 6.214], [6.588, 0.287, 9.541], [9.781, 5.464, 12.601], [6.574, 5.019, 8.123], [10.076, 2.051, 8.72], [5.82, 3.424, 5.799], [1.936, 2.145, 10.055], [5.593, 0.792, 10.729], [6.649, 9.851, 13.661], [2.729, 7.158, 10.819], [6.456, 7.503, 5.441], [4.418, 1.537, 9.922], [9.861, 5.212, 9.912], [7.07, 8.876, 7.655], [0.372, 3.692, 14.739], [4.846, 5.044, 10.569], [6.201, 4.978, 9.686], [9.582, 4.47, 11.304], [8.208, 10.162, 13.183], [9.625, 9.827, 10.618], [3.097, 2.569, 7.831], [2.08, 8.963, 5.636], [1.762, 10.338, 6.466], [2.645, 7.499, 6.117], [8.332, 1.097, 7.116], [2.472, 10.2, 7.91], [7.482, 9.965, 5.295], [10.321, 6.966, 8.165], [2.663, 8.632, 10.16], [4.007, 6.961, 5.428], [0.55, 5.843, 9.06], [2.215, 6.949, 12.35], [2.395, 1.121, 5.711], [9.375, 9.984, 9.012], [3.761, 4.053, 9.931], [0.201, 0.15, 6.795], [9.241, 6.435, 7.044], [7.943, 5.784, 7.735], [0.362, 1.994, 10.221], [3.154, 8.936, 8.644], [10.213, 8.356, 11.011], [3.313, 2.585, 9.414], [5.884, 4.93, 5.143], [5.556, 4.734, 21.448], [5.558, 8.235, 21.441], [8.084, 1.241, 21.642], [0.169, 8.15, 19.308], [8.081, 8.239, 21.639], [4.3, 1.234, 23.025], [5.294, 1.265, 19.308], [9.549, 4.737, 23.037], [2.83, 8.231, 21.632], [0.447, 9.94, 15.694], [9.298, 8.347, 17.705], [0.309, 1.247, 21.443], [8.863, 3.557, 16.28], [9.437, 3.175, 19.192], [4.301, 4.732, 23.03], [2.762, 2.97, 17.992], [2.706, 6.306, 17.548], [5.59, 2.986, 23.405], [9.481, 6.322, 19.169], [0.305, 4.734, 21.454], [9.55, 8.238, 23.026], [9.56, 8.44, 15.628], [7.9, 2.896, 17.896], [3.15, 2.98, 23.459], [1.339, 1.231, 17.762], [7.574, 4.233, 14.037], [0.341, 9.989, 23.388], [1.634, 8.185, 17.891], [1.718, 9.985, 21.92], [0.307, 8.233, 21.443], [2.834, 1.237, 21.634], [3.151, 9.982, 23.446], [1.454, 10.034, 19.764], [9.299, 5.015, 14.7], [5.342, 4.706, 19.276], [6.749, 4.624, 17.826], [8.4, 6.492, 23.458], [9.553, 1.238, 23.028], [5.56, 1.244, 21.446], [1.714, 2.984, 21.933], [3.935, 4.645, 17.835], [5.589, 9.985, 23.392], [4.202, 2.96, 19.593], [6.966, 6.487, 21.93], [0.04, 1.278, 19.307], [8.081, 4.738, 21.651], [3.955, 1.251, 17.728], [3.151, 6.487, 23.456], [5.37, 8.253, 19.407], [6.968, 9.989, 21.929], [1.457, 2.969, 19.757], [3.41, 9.587, 16.298], [2.238, 10.236, 14.636], [6.71, 2.896, 19.726], [4.298, 8.232, 23.02], [1.713, 6.482, 21.933], [8.402, 9.988, 23.457], [0.236, 4.785, 19.384], [0.34, 6.489, 23.404], [6.966, 2.988, 21.935], [1.593, 1.594, 14.276], [9.09, 8.851, 13.67], [4.158, 6.822, 18.904], [8.697, 1.036, 13.852], [6.592, 6.508, 19.792], [1.449, 6.465, 19.843], [6.741, 10.06, 19.772], [3.266, 6.521, 15.749], [8.402, 2.987, 23.464], [5.589, 6.486, 23.397], [0.342, 2.984, 23.407], [2.83, 4.733, 21.648], [6.578, 1.163, 17.603], [8.53, 6.518, 15.82], [0.321, 7.701, 12.773], [4.834, 7.958, 13.348], [9.483, 9.987, 19.562], [4.218, 6.53, 10.708], [8.031, 10.004, 18.092], [7.773, 6.589, 17.838], [7.947, 9.778, 16.034], [6.802, 3.488, 12.456], [9.994, 1.606, 15.466], [5.635, 10.165, 15.988], [3.745, 6.067, 13.739], [5.035, 9.995, 11.535], [2.596, 10.086, 18.037], [2.657, 3.072, 16.027], [1.334, 4.774, 17.725], [4.17, 9.86, 19.325], [6.398, 8.517, 17.67], [0.136, 6.926, 14.592], [9.166, 1.182, 17.668], [4.299, -0.054, 14.099]]}, "notes_on_the_results": {"known_limit": "Where our DFT code holds a lanthanide's 4f shell in the core, it uses pslibrary's PAW files with an added f projector. That projector was set by agreement with VASP, so a repeat in VASP isn't wholly independent. "}, "run_times": ["melt and quench of 2 cells with the learned potential PET-MAD, 64 runs (166 atoms): 2,540 to 7,335 s each on 4 vCPUs (AMD EPYC, Intel Xeon).", "r²SCAN relaxation in our DFT code, 127 runs (166 atoms): 110 to 2,167 s each on 16 vCPUs (AMD EPYC, Intel Xeon).", "HSE06 single point in our DFT code, 3 runs (166 atoms): 571 to 743 s each on 16 vCPUs (AMD EPYC)."]}